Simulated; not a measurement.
{"material": "amorphous As₂₂Ge₂₁Se₅₁S₆", "family": "infrared chalcogenide glasses", "design": {"base": "Se", "second": "Ge", "second_percent": 21, "third": "As", "third_percent": 22, "fourth": "S", "fourth_percent": 6}, "nominal_atomic_percent": {"As": 22.0, "Ge": 21.0, "S": 6.0, "Se": 51.0}, "method": "One cell of this glass, which learned potentials quenched from the melt and DFT then relaxed. One cell's values scatter about the glass's. The melts were cooled under a load, which was chosen to bring six trial glasses near their measured densities. So fast a quench leaves more disorder than a real glass has, and the composition may really crystallise or unmix. VASP then calculated the cells in r²SCAN+rVV10 at one k-point, without spin. A cell counts as relaxed if no force is over 0.15 eV/Å. A learned potential proposes how the ions follow a strain or a field, and directions in which it slides are pinned. That can leave one cell's modulus a fifth too high. The moduli are Voigt's averages, an upper bound. Neighbours are counted within 0.4 Å of the sum of their covalent radii but not across four-membered rings, and their means are over the atoms. The mean bond length averages each kind of bond's median. The formation energy is from the elements' crystals and molecules, whose runs had their own cutoff and k-meshes, with no correction. The electrons' responses are plain r²SCAN's. The spectrum is of independent electrons on a finer mesh, with the empty bands raised by HSE06's shift. Tauc's line is fitted where α is 100,000 to 400,000 per cm. The index is at 1550 nm, from that spectrum alone. The index leaves out the defects' absorption, below the Tauc gap or under 0.25 eV in r²SCAN. A nearly gapless cell's index can be a fifth from the others'.", "check_against_measurements": {"summary": "Against measurements on chalcogenide films and glasses, this method's mean error, and its root-mean-square error in a change, were: density 3% low and 4% (32 cases, and 1 with no value); Young's modulus 14% low and 20% (32 cases); index 7% high and 11% (18 cases); dielectric constant κ 4% high and 24% (8 cases, and 2 with no value); Tauc gap 22% low and 29% (27 cases). Over amorphous materials of all sorts, they were 1% high and 2% for 50 bond lengths, and 1% high and 13% for 53 coordination numbers. Between like materials the Tauc gap did no better than predicting no change. There were too few cases to judge dielectric constant κ. No formation energy or thermal conductivity was compared.", "properties": {"density": {"bar": "met", "least_change_taken_as_resolved": "10%"}, "Young's modulus": {"bar": "missed, with an error in a change of 20%, against a bar of 13% and 44% for predicting no change", "least_change_taken_as_resolved": "22%"}, "refractive index": {"bar": "missed, with an error in a change of 11%, against a bar of 3.5% and 22% for predicting no change", "least_change_taken_as_resolved": "13%"}, "mean bond length": {"bar": "missed, with an error in a change of 2.7% among films, against a bar of 2% and 22% for predicting no change", "least_change_taken_as_resolved": "4%"}, "mean coordination number": {"bar": "missed, with an error in a change of 13% (15% among films), against a bar of 10% and 69% for predicting no change", "least_change_taken_as_resolved": "17%"}}, "failed": {"Tauc gap, between like materials": "an error in a change of 29%, against a bar of 9% and 24% for predicting no change"}}, "atoms_in_the_cell": {"As": 22, "Ge": 21, "S": 6, "Se": 51}, "density_g_per_cm3": 4.379, "youngs_modulus_gpa": 19.236, "mean_coordination": 2.66, "mean_bond_length_angstrom": 2.397, "formation_energy_ev_per_atom": -0.137, "static_dielectric_constant": 13.004, "refractive_index": 2.765, "tauc_gap_ev": 1.571, "bulk_modulus_gpa": 15.508, "shear_modulus_gpa": 7.437, "electronic_dielectric_constant": 7.765, "hse06_gap_between_levels_at_gamma_ev": 1.516, "failures": [], "structure_from_the_learned_potential": {"cubic_cell_side_angstrom": 14.033, "positions_angstrom": {"As": [[13.96, 1.264, 9.161], [4.775, 1.25, 13.54], [7.446, 11.348, 10.164], [0.323, 6.37, 6.042], [11.499, 0.823, 8.355], [5.807, 13.26, 7.832], [11.444, 7.641, 10.276], [7.398, 5.76, 8.827], [7.424, 7.722, 4.714], [8.311, 9.103, 2.804], [1.943, 7.817, 9.149], [4.158, 2.286, 5.945], [1.745, 7.754, 11.641], [4.308, 7.17, 8.99], [2.625, 6.069, 4.999], [3.901, 9.218, 4.169], [11.109, 2.218, 2.216], [4.72, 9.383, 0.421], [9.132, 8.413, 10.186], [2.167, 10.283, 9.262], [7.655, 2.963, 5.696], [8.853, 13.445, 9.868]], "Ge": [[1.795, 13.976, 12.172], [5.226, 4.238, 0.458], [6.133, 6.839, 12.261], [4.291, 11.535, 3.21], [7.358, 8.33, 8.188], [9.274, 0.551, 2.586], [0.366, 4.643, 2.882], [7.756, 12.349, 5.009], [12.738, 1.057, 12.656], [5.684, 3.616, 8.802], [2.191, 3.73, 5.595], [7.64, 3.352, 3.186], [12.919, 13.862, 5.752], [0.422, 11.972, 2.945], [11.111, 7.829, 0.676], [1.101, 11.402, 6.453], [1.257, 10.731, 13.582], [8.669, 9.144, 12.536], [9.619, 4.858, 8.279], [9.842, 13.903, 13.258], [13.155, 5.918, 13.609]], "S": [[10.578, 9.668, 13.567], [7.532, 7.703, 13.824], [1.043, 13.63, 6.328], [4.39, 6.021, 13.411], [13.349, 7.73, 0.845], [2.85, 12.147, 12.89]], "Se": [[13.427, 11.323, 0.895], [7.161, 1.391, 1.988], [13.91, 3.964, 0.664], [10.372, 7.855, 2.922], [3.818, 1.662, 8.174], [9.402, 4.554, 5.891], [0.801, 4.408, 7.393], [7.583, 11.241, 12.556], [10.828, 9.956, 9.612], [6.303, 5.128, 2.394], [7.662, 11.641, 7.257], [12.719, 13.525, 3.417], [11.507, 6.418, 8.234], [9.577, 12.659, 1.238], [7.798, 5.533, 11.181], [2.261, 6.041, 2.675], [11.667, 13.089, 11.948], [9.054, 8.198, 6.392], [5.588, 11.456, 1.237], [9.345, 10.937, 3.953], [3.403, 1.533, 11.565], [10.784, 5.889, 13.371], [0.177, 5.937, 11.478], [9.249, 0.222, 4.932], [10.05, 3.006, 9.537], [0.533, 0.664, 0.04], [2.38, 9.266, 0.992], [0.352, 10.217, 4.523], [10.82, 2.109, 13.783], [3.82, 4.984, 9.705], [13.978, 10.519, 8.299], [5.593, 4.308, 6.26], [5.204, 8.515, 10.922], [3.285, 10.825, 7.108], [0.218, 9.655, 11.707], [5.572, 13.141, 4.444], [0.994, 2.591, 3.87], [13.339, 2.644, 11.024], [9.806, 4.143, 2.476], [5.036, 8.053, 2.399], [0.564, 13.244, 10.278], [3.624, 2.66, 1.132], [8.091, 0.551, 11.852], [11.612, 12.574, 7.196], [5.273, 12.279, 9.982], [6.318, 2.977, 12.816], [7.44, 0.849, 8.597], [12.165, 1.984, 6.327], [5.828, 9.306, 5.603], [12.825, 5.701, 4.287], [2.494, 13.099, 2.777]]}}, "structure_relaxed_by_dft": {"cubic_cell_side_angstrom": 14.101, "positions_angstrom": {"As": [[13.956, 1.285, 9.212], [4.794, 1.231, 13.609], [7.372, 11.379, 10.226], [0.352, 6.438, 6.04], [11.496, 0.796, 8.399], [5.816, 13.311, 7.905], [11.476, 7.715, 10.255], [7.445, 5.73, 8.844], [7.407, 7.796, 4.728], [8.356, 9.154, 2.813], [1.949, 7.883, 9.236], [4.153, 2.247, 5.953], [1.744, 7.813, 11.725], [4.334, 7.231, 9.056], [2.648, 6.102, 5.01], [3.924, 9.296, 4.153], [11.145, 2.177, 2.281], [4.785, 9.447, 0.411], [9.137, 8.458, 10.241], [2.169, 10.361, 9.348], [7.692, 2.993, 5.723], [8.841, 13.438, 9.928]], "Ge": [[1.82, 14.075, 12.198], [5.256, 4.25, 0.47], [6.186, 6.815, 12.308], [4.322, 11.611, 3.197], [7.349, 8.306, 8.272], [9.305, 0.511, 2.64], [0.37, 4.673, 2.898], [7.77, 12.36, 5.043], [12.815, 1.053, 12.737], [5.729, 3.635, 8.822], [2.211, 3.75, 5.613], [7.67, 3.343, 3.193], [12.989, 13.908, 5.769], [0.464, 12.069, 2.958], [11.173, 7.888, 0.673], [1.109, 11.487, 6.497], [1.297, 10.822, 13.655], [8.705, 9.169, 12.603], [9.688, 4.861, 8.258], [9.9, 13.937, 13.344], [13.225, 5.95, 13.683]], "S": [[10.607, 9.733, 13.643], [7.584, 7.693, 13.876], [1.062, 13.722, 6.348], [4.433, 6.058, 13.502], [13.417, 7.769, 0.849], [2.883, 12.253, 12.964]], "Se": [[13.535, 11.397, 0.912], [7.197, 1.363, 2.017], [13.947, 3.985, 0.681], [10.414, 7.884, 2.914], [3.857, 1.609, 8.17], [9.419, 4.628, 5.866], [0.822, 4.497, 7.408], [7.608, 11.27, 12.622], [10.813, 9.999, 9.599], [6.327, 5.135, 2.42], [7.732, 11.72, 7.321], [12.829, 13.621, 3.415], [11.525, 6.469, 8.202], [9.639, 12.698, 1.272], [7.836, 5.496, 11.222], [2.277, 6.06, 2.689], [11.738, 13.171, 11.994], [9.016, 8.267, 6.423], [5.645, 11.522, 1.231], [9.387, 10.973, 3.997], [3.447, 1.581, 11.629], [10.846, 5.954, 13.42], [0.178, 5.995, 11.545], [9.28, 0.17, 4.977], [10.166, 2.99, 9.49], [0.566, 0.662, 0.022], [2.434, 9.34, 0.982], [0.369, 10.314, 4.547], [10.89, 2.068, 13.896], [3.887, 5.037, 9.769], [14.049, 10.626, 8.358], [5.612, 4.314, 6.265], [5.271, 8.538, 10.986], [3.28, 10.863, 7.174], [0.242, 9.749, 11.783], [5.596, 13.178, 4.484], [0.969, 2.616, 3.906], [13.46, 2.655, 11.135], [9.839, 4.125, 2.473], [5.083, 8.105, 2.396], [0.544, 13.33, 10.343], [3.676, 2.657, 1.164], [8.148, 0.511, 11.924], [11.697, 12.552, 7.141], [5.208, 12.328, 10.044], [6.343, 2.974, 12.901], [7.391, 0.842, 8.757], [12.198, 1.959, 6.377], [5.89, 9.494, 5.547], [12.911, 5.781, 4.301], [2.546, 13.19, 2.777]]}}, "run_times": ["melt and quench on a learned NEP in LAMMPS, and an anneal on PET-MAD-S 1.6, 6 runs (100 atoms): 971 to 1,393 s each on 4 vCPUs (AMD EPYC).", "r²SCAN+rVV10 relaxation in VASP, 6 runs (100 atoms): 366 to 2,819 s each on 16 vCPUs (AMD EPYC, Intel Xeon).", "r²SCAN response to a field in VASP, 4 runs (100 atoms): 2,347 to 2,617 s each on 16 vCPUs (AMD EPYC, Intel Xeon).", "r²SCAN+rVV10 force constants in VASP, 4 runs (100 atoms): 588 to 1,333 s each on 16 vCPUs (AMD EPYC).", "r²SCAN+rVV10 elastic constants in VASP, 6 runs (100 atoms): 796 to 1,674 s each on 16 vCPUs (AMD EPYC).", "HSE06 levels in VASP, 4 runs (100 atoms): 216 to 333 s each on 16 vCPUs (AMD EPYC).", "r²SCAN optical spectrum in VASP, 4 runs (100 atoms): 454 to 892 s each on 16 vCPUs (AMD EPYC, Intel Xeon)."]}